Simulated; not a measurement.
{"material": "amorphous B₃₈N₃₈H₂₄ at 3.210 g/cm³", "nominal_atomic_percent": {"B": 38.0, "H": 24.0, "N": 38.0}, "how_its_cells_were_made": "Learned potentials (NEPs) cooled 6 melts of about 120 atoms (starting temperature 4000 K) at 140 to 560 K/ps, at the stated density. Of several coolings of each, the amorphous one of lowest energy was annealed by the learned potential PET-MAD. The amorphous ones were 5 from NEP89. VASP, in r²SCAN+rVV10 without spin, then relaxed each glass's atoms at 0 K. Springs hindered gas molecules from forming while it was hot. The density is an input. So fast a quench leaves far more dangling bonds than a real film has, and the composition may really crystallise or unmix.", "remarks": ["Some of these results are doubtful; see the notes after them."], "cell": "Number 1 of 5. One cell's values scatter about the glass's.", "atoms_in_the_cell": {"B": 47, "H": 30, "N": 47}, "structure": {"method": "A learned potential's quench, last relaxed in r²SCAN+rVV10 by our DFT code.", "cubic_cell_side_angstrom": 8.523, "positions_angstrom": {"B": [[4.89, 7.26, 6.42], [0.89, 4.54, 1.48], [7.62, 5.54, 0.02], [4.3, 0.13, 1.51], [5.4, 6.54, 0.47], [4.54, 1.6, 6.29], [3.91, 8.39, 7.81], [5.43, 1.34, 3.69], [3.28, 6.09, 8.14], [6.78, 8.44, 5.2], [0.01, 6.76, 1.95], [0.58, 2.52, 0.12], [2.43, 4.76, 5.39], [0.53, 3.07, 6.31], [8.17, 0.84, 7.18], [1.89, 1.93, 4.7], [2.98, 4.71, 3.03], [7.46, 0.07, 3.05], [1.37, 7.62, 8.06], [3.07, 3.72, 6.85], [2.1, 1.35, 7.12], [8.26, 6.87, 6.47], [4.08, 6.93, 4.16], [5.06, 4.98, 5.7], [3.87, 2.2, 8.44], [2.99, 0.42, 3.06], [5.85, 1.6, 8.42], [2.54, 6.56, 2.21], [7.14, 4.54, 7.33], [3.1, 8.43, 5.52], [6.66, 2.41, 3.54], [0.63, 3.83, 3.93], [3.91, 3.14, 4.53], [1.05, 4.98, 7.55], [8.4, 1.4, 4.59], [4.26, 2.52, 2.07], [1.85, 0.24, 0.86], [2.05, 6.55, 6.18], [0.69, 1.89, 2.46], [0.84, 5.9, 4.14], [6.89, 2.34, 6.12], [6.91, 4.96, 3.59], [5.05, 6.62, 2.82], [6.31, 3.87, 1.49], [2.63, 4.09, 0.62], [4.89, 4.48, 8.16], [7.48, 7.98, 0.26]], "H": [[5.38, 3.88, 3.23], [1.13, 7.62, 0.77], [3.3, 6.36, 0.75], [2.67, 2.77, 4.91], [6.55, 6.8, 7.46], [5.07, 7.57, 3.66], [2.53, 2.36, 2.96], [7.96, 4.78, 5.31], [2.94, 5.92, 5.65], [4.52, 4.93, 1.57], [8.08, 7.86, 3.77], [3.83, 1.2, 4.55], [7.98, 2.76, 0.32], [8.06, 3.47, 2.22], [5.52, 3.2, 6.98], [0.9, 7.72, 4.93], [6.66, 2.72, 4.78], [2.32, 2.16, 1.2], [6.14, 7.81, 1.77], [7.36, 3.91, 1.07], [7.69, 1.36, 0.52], [0.58, 0.46, 4.43], [4.72, 3.14, 8.35], [2.74, 7.49, 6.28], [1.21, 0.36, 5.7], [5.87, 4.55, 4.92], [6.6, 6.44, 5.28], [1.16, 7.74, 3.28], [6.83, 6.9, 3.59], [6.28, 1.91, 1.86]], "N": [[6.95, 7.19, 5.84], [1.64, 4.13, 6.47], [6.72, 6.76, 8.45], [1.2, 3.92, 0.17], [4.33, 1.13, 2.62], [4.46, 6.96, 7.83], [2.29, 5.02, 1.76], [4.64, 6.39, 5.39], [4.32, 0.12, 6.38], [1.99, 1.55, 3.28], [7.52, 1.03, 5.81], [7.12, 0.85, 8.36], [1.87, 4.75, 4.09], [0.52, 3.44, 2.5], [3.69, 6.03, 3.06], [5.32, 4.98, 0.96], [1.03, 1.42, 1.12], [8.17, 4.94, 4.3], [0.63, 2.64, 4.89], [8.44, 5.6, 1.24], [2.07, 0.88, 5.74], [5.18, 7.47, 1.62], [6.34, 6.11, 3.22], [5.69, 4.77, 7.03], [3.17, 8.06, 4.21], [1.9, 6.3, 7.63], [7.78, 7.94, 1.72], [6.16, 0.11, 3.95], [3.87, 3.52, 3.16], [2.82, 8.13, 1.79], [3.47, 4.62, 8.0], [1.13, 6.79, 2.94], [2.42, 0.16, 7.99], [6.39, 3.78, 3.01], [5.7, 2.16, 6.95], [0.86, 6.81, 5.38], [8.28, 5.58, 7.16], [3.79, 4.15, 5.58], [4.52, 1.87, 4.84], [4.55, 0.84, 0.18], [7.89, 1.51, 3.18], [3.19, 2.75, 1.05], [5.75, 2.5, 1.22], [0.08, 7.95, 7.49], [0.76, 1.91, 7.3], [3.3, 2.26, 7.11], [7.67, 3.41, 6.56]]}}, "density": {"method": "It's an input.", "g_per_cm3": 3.21}, "pressure": {"method": "The static pressure at that density, in r²SCAN+rVV10 by our DFT code.", "known_error": "It was within 1.5 GPa of VASP's in 19 films. It depends on the quench, and isn't a prediction of a deposited film's stress.", "caution": "Some of these results are doubtful; see the notes after them.", "gpa": 50.9, "notes_on_the_results": {"caution": ["At this density the quenched network is strongly compressed, so the values below aren't those of a film that is free of stress."]}}, "thermal_conductivity": {"method": "Calculated by the harmonic theory of Allen and Feldman, in r²SCAN+rVV10 without spin, by our plane-wave PAW DFT code. That relaxed the cell's atoms again at its volume, to 0.003 eV/Å, and found its force constants by perturbation theory, at 500 eV and the k-point (¼, ¼, ¼). They were interpolated to 4×4×4 wavevectors, with the long-ranged forces of the Born charges. A mode's diffusivity sums its couplings to the others by the heat flux, and we gave that sum's delta function a Gaussian's standard deviation of 2.7 meV, which is four spacings of the lower half of the modes. The modes have Bose–Einstein statistics, and the structure is frozen at every temperature. Anharmonicity, the long free paths of sound waves, any electrons' heat and a film's interfaces are left out.", "known_error": "It failed its check, and can read far too low. For 17 films of silicon nitride, silicon and carbon at room temperature, it gave a median 0.7 of the measured value, and 0.4 to 1.0 for eight in ten. It told them apart no better than one constant does. Hydrogenated silicon came out at a third of the measured value, and a bulk diamond-like carbon at under a tenth. Three carbon films read 0.8 to 1.5 at room temperature, and 0.4 to 0.9 at 100 K.", "cautions": ["Some of these results are doubtful; see the notes after them."], "at_300_k_w_per_m_k": 2.23, "along_x_y_and_z_at_300_k_w_per_m_k": [2.04, 2.3, 2.35], "by_temperature_w_per_m_k": {"100 K": 0.476, "150 K": 0.939, "200 K": 1.41, "250 K": 1.85, "300 K": 2.23, "400 K": 2.81, "500 K": 3.22, "600 K": 3.49}, "notes_on_the_results": {"cautions": ["In this cell, halving or doubling the Gaussian changes the value at 300 K by 15%.", "In this cell, halving or doubling the Gaussian changes the value at 100 K by 45%."]}}, "dielectric_response": {"method": "Perturbation theory in r²SCAN+rVV10 by our DFT code, on a shifted 2×2×2 mesh, with the ions' part from the harmonic modes at Γ. One soft mode can dominate that part in a cell.", "known_error": "These weren't checked against measurements, and defect levels in a quenched cell's gap can inflate them. In 16 cells the electronic constant was a median 7% above that of a method in VASP, and the static one 11%.", "electronic_dielectric_constant": 4.85, "static_dielectric_constant": 8.33, "mean_born_charges_e": {"B": 1.92, "H": 0.15, "N": -2.01}}, "notes_on_the_results": {"remarks": ["1 of the 6 melts ended with crystallites or stacked layers, and is left out."]}, "run_times": ["r²SCAN+rVV10 relaxation, perturbation theory with a field and Allen–Feldman sums in our DFT code (124 atoms): 371 s on 16 vCPUs (AMD EPYC)."]}